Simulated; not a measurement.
{"material": "amorphous Al₀.₇Mg₀.₃O₁.₃₅ on monolayer WSe₂", "family": "amorphous insulators on monolayer channels", "design": {"channel": "WSe2", "host": "Al", "guest": "Mg", "share": 0.3, "nitrogen": 0}, "what": "one periodic stack of amorphous Al₀.₇Mg₀.₃O₁.₃₅ and monolayer WSe₂, with two interfaces", "formula": "Al44Mg19W12H8O89Se24", "method": "A stack is periodic, with one perfect trigonal prismatic sheet of 12 formula units between the two faces of a film of the insulator. The film was melted and quenched alone by the learned potential PET-MAD, with every mass set to 25 u, and four hydrogens on each face, which extra anions balance (two H₂O in an oxide). Restraints kept it within 21 Å, the anions apart, and each hydrogen on an anion near its face. That potential, with D3's dispersion, laid the sheet on the film and set the stack's height. Then r²SCAN+rVV10 relaxed its atoms for up to about eight steps at Γ, and r²SCAN at one other k-point lined up the sheet and the film's middle by the potentials at their atoms. The insulator's edges are medians over 6 cells of the glass alone, which PET-MAD quenched and r²SCAN relaxed. They are from PBE0 with 1/ε∞ of exact exchange, in one snapshot of PET-MAD's zero-point and 300 K vibrations. The sheet is cut from the 2H crystal, as r²SCAN+rVV10 relaxes that. Its edges are the free sheet's in HSE06, each moved as spin–orbit coupling moves r²SCAN's. The code is our DFT code, but for the crystal, the spin–orbit shifts and the glass's ε∞, which are VASP's.", "check_against_measurements": {"summary": "This method failed its check, against 20 barriers for holes by photoemission on MoS₂ and WS₂ of one or more layers. A change of insulator was 1.31 eV off (root mean square), where 0.5 was allowed and predicting no change gives 1.28. The values were 1.0 eV off, and the worst, one each of TiO₂ and ZnO, 2.5 eV. Three changes of channel on silica were 0.95 eV off, against 0.57. Six conduction edges by internal photoemission were from 0.4 eV too low to 1.4 eV too high. These figures are from before hydrogen was tethered to the anions in the melt. The channel's gap, which the barrier for electrons subtracts, is unchecked, as are the density, the permittivity and the bonds.", "properties": {}}, "caveats": ["The barriers rest on the dipoles of the film's faces, which the potential and the assumed amount of hydrogen set, and the standard errors leave that out. The potential feels no long-range field, and nothing keeps a film unpolarised. So a stack's barriers are for the film's middle, between faces whose own can differ by 2 eV. An insulator that is grown on a sheet may meet it quite differently, and its screening of the sheet's gap isn't included.", "A stack has a gap if r²SCAN gives it over 0.3 eV at its one k-point. The others are averaged in, and the mean is unsound if they are the majority.", "By our own rule, a cell is partly crystallised if its cations' strongest Bragg peak is over half a perfect crystal's. Glassy ones have 0.15 to 0.4 of it, and some lie between.", "The hybrid's gaps of these glasses can miss those of real films by about 2 eV either way. Silica's is 9.9 eV against a measured 8.9 (Afanas'ev and Stesmans, 2000).", "The quick quench leaves defects in some films, such as molecules of water, or silicon with under four anions."], "this_stack": {"electron_barrier_ev": 1.912, "hole_barrier_ev": 3.281, "r2scan_gap_at_one_k_point_ev": 2.181}, "mean_of_all_stacks": {"electron_barrier_ev": 1.828, "hole_barrier_ev": 3.365, "percent_with_a_gap": 100.0}, "partly_crystallised": false, "strongest_bragg_peak_of_the_cations": 0.155, "closest_pair_across_without_hydrogen": {"atoms": "Se–O", "angstrom": 2.87}, "hydrogens_on_no_anion": 0, "oxygens_with_two_or_more_hydrogens": 0, "quench_ps": 14.1, "structure_from_learned_potential": {"lattice_angstrom": [[11.424, 0.0, 0.0], [-5.712, 9.894, 0.0], [0.0, 0.0, 25.151]], "sites_fractional": [["W", 0.1869, 0.6613, 0.0742], ["Se", 0.8547, 0.3262, 0.0098], ["Se", 0.8522, 0.3258, 0.1404], ["W", 0.3535, 0.9937, 0.0739], ["Se", 0.0194, 0.6595, 0.008], ["Se", 0.0203, 0.6615, 0.1405], ["W", 0.1891, 0.1608, 0.0739], ["Se", 0.8534, 0.8269, 0.0073], ["Se", 0.853, 0.8269, 0.1396], ["W", 0.3546, 0.4947, 0.0741], ["Se", 0.0219, 0.161, 0.009], ["Se", 0.0205, 0.1611, 0.1383], ["W", 0.5199, 0.8271, 0.0733], ["Se", 0.1872, 0.4946, 0.0084], ["Se", 0.189, 0.4957, 0.1405], ["W", 0.5208, 0.3275, 0.0744], ["Se", 0.1871, 0.9936, 0.0075], ["Se", 0.1864, 0.9936, 0.1397], ["W", 0.6865, 0.6612, 0.0738], ["Se", 0.3553, 0.3276, 0.0082], ["Se", 0.3539, 0.3276, 0.1403], ["W", 0.8518, 0.9922, 0.0735], ["Se", 0.5203, 0.6605, 0.0072], ["Se", 0.5205, 0.6616, 0.1401], ["W", 0.685, 0.1579, 0.0745], ["Se", 0.3529, 0.8271, 0.0075], ["Se", 0.3542, 0.8279, 0.14], ["W", 0.8537, 0.4949, 0.0745], ["Se", 0.5207, 0.161, 0.008], ["Se", 0.5191, 0.1596, 0.1405], ["W", 0.0198, 0.8269, 0.0738], ["Se", 0.6874, 0.4947, 0.0084], ["Se", 0.687, 0.495, 0.1404], ["W", 0.0226, 0.3292, 0.0748], ["Se", 0.6868, 0.9941, 0.007], ["Se", 0.6855, 0.9914, 0.1398], ["O", 0.8896, 0.2374, 0.6144], ["Al", 0.5042, 0.2362, 0.4151], ["Al", 0.3291, 0.8995, 0.6026], ["O", 0.2744, 0.7141, 0.2799], ["Mg", 0.8582, 0.2804, 0.2586], ["Al", 0.0847, 0.6953, 0.3614], ["O", 0.745, 0.5581, 0.3322], ["O", 0.1904, 0.0948, 0.7367], ["O", 0.36, 0.0522, 0.4147], ["O", 0.308, 0.9625, 0.7228], ["O", 0.1948, 0.1098, 0.3417], ["O", 0.7781, 0.4022, 0.728], ["Al", 0.4376, 0.3836, 0.7462], ["Mg", 0.0839, 0.9449, 0.2854], ["Al", 0.9375, 0.1183, 0.8356], ["Mg", 0.5916, 0.8496, 0.6565], ["O", 0.31, 0.5115, 0.4212], ["O", 0.759, 0.384, 0.9141], ["Al", 0.1061, 0.7023, 0.8164], ["Al", 0.134, 0.2083, 0.7322], ["O", 0.6019, 0.8002, 0.8147], ["O", 0.1836, 0.4032, 0.6133], ["Al", 0.3815, 0.4305, 0.456], ["O", 0.5575, 0.5582, 0.7572], ["O", 0.9053, 0.2793, 0.7344], ["Mg", 0.331, 0.302, 0.341], ["O", 0.251, 0.4403, 0.3181], ["Al", 0.2563, 0.364, 0.8287], ["Al", 0.3792, 0.8105, 0.3329], ["O", 0.7094, 0.0481, 0.6717], ["Mg", 0.3144, 0.1101, 0.6743], ["O", 0.4716, 0.9993, 0.6461], ["O", 0.5596, 0.3531, 0.5372], ["Mg", 0.4719, 0.2118, 0.8129], ["O", 0.2572, 0.7776, 0.3827], ["O", 0.9926, 0.1449, 0.4128], ["O", 0.2776, 0.7677, 0.8005], ["Al", 0.6261, 0.6243, 0.6216], ["O", 0.3248, 0.0323, 0.8299], ["O", 0.6088, 0.0899, 0.5555], ["Al", 0.6361, 0.5541, 0.3917], ["Al", 0.6992, 0.6598, 0.7161], ["O", 0.4835, 0.4851, 0.3561], ["O", 0.84, 0.6421, 0.8532], ["O", 0.3461, 0.5385, 0.8106], ["Mg", 0.4345, 0.9668, 0.4667], ["Al", 0.2139, 0.979, 0.7734], ["Al", 0.4487, 0.9443, 0.7179], ["O", 0.8141, 0.0742, 0.5044], ["Al", 0.1992, 0.6875, 0.5393], ["O", 0.02, 0.1563, 0.6798], ["Al", 0.3786, 0.2786, 0.5518], ["O", 0.0517, 0.0654, 0.5612], ["Al", 0.8866, 0.1941, 0.3843], ["O", 0.3729, 0.3131, 0.8085], ["Al", 0.7109, 0.4789, 0.8761], ["Al", 0.3419, 0.8936, 0.8521], ["O", 0.3457, 0.2725, 0.6196], ["O", 0.6698, 0.5293, 0.6651], ["O", 0.574, 0.5397, 0.8727], ["O", 0.4861, 0.2522, 0.3413], ["O", 0.9857, 0.0119, 0.2448], ["O", 0.9629, 0.2181, 0.895], ["O", 0.9611, 0.694, 0.4088], ["Al", 0.0506, 0.0463, 0.3827], ["O", 0.0678, 0.5053, 0.5678], ["O", 0.6845, 0.2883, 0.6266], ["Al", 0.9048, 0.8027, 0.8163], ["O", 0.2639, 0.9865, 0.2649], ["O", 0.0509, 0.2907, 0.5149], ["Al", 0.8776, 0.1743, 0.6805], ["O", 0.5668, 0.0462, 0.7686], ["O", 0.7196, 0.2708, 0.3098], ["Mg", 0.3113, 0.6493, 0.7533], ["O", 0.234, 0.3583, 0.8977], ["O", 0.8135, 0.3377, 0.5309], ["O", 0.7388, 0.0415, 0.3623], ["O", 0.0954, 0.2396, 0.7988], ["O", 0.4518, 0.5662, 0.6236], ["O", 0.559, 0.5305, 0.4582], ["O", 0.0182, 0.7587, 0.3141], ["Mg", 0.3509, 0.0563, 0.3329], ["O", 0.745, 0.083, 0.2574], ["O", 0.0262, 0.4561, 0.2573], ["O", 0.9587, 0.4942, 0.6531], ["Al", 0.3243, 0.4071, 0.6428], ["O", 0.9642, 0.2605, 0.3219], ["O", 0.1779, 0.7661, 0.8846], ["O", 0.2345, 0.9792, 0.6146], ["Mg", 0.2119, 0.6092, 0.4322], ["O", 0.5878, 0.85, 0.5773], ["O", 0.9942, 0.5509, 0.7857], ["O", 0.7745, 0.1147, 0.8305], ["Al", 0.0943, 0.4335, 0.3186], ["Al", 0.6557, 0.3714, 0.6805], ["O", 0.3622, 0.2738, 0.4314], ["O", 0.8203, 0.5679, 0.4919], ["Al", 0.5259, 0.627, 0.8177], ["O", 0.155, 0.5356, 0.7077], ["Mg", 0.641, 0.8525, 0.401], ["O", 0.0971, 0.6419, 0.4795], ["Mg", 0.7345, 0.2305, 0.7724], ["Al", 0.8934, 0.3891, 0.5962], ["O", 0.2921, 0.3628, 0.7114], ["O", 0.45, 0.7941, 0.7102], ["Al", 0.6635, 0.3775, 0.3337], ["O", 0.6638, 0.3993, 0.4064], ["Al", 0.1415, 0.981, 0.5598], ["Mg", 0.8551, 0.4629, 0.4346], ["O", 0.4811, 0.9849, 0.3233], ["O", 0.3257, 0.3901, 0.523], ["O", 0.8714, 0.2991, 0.4312], ["Al", 0.2614, 0.0977, 0.4529], ["Al", 0.646, 0.9649, 0.5247], ["Mg", 0.805, 0.2485, 0.8971], ["O", 0.7304, 0.7321, 0.3927], ["O", 0.5587, 0.8901, 0.4649], ["O", 0.0526, 0.825, 0.5299], ["O", 0.2389, 0.7203, 0.6124], ["O", 0.072, 0.8344, 0.8005], ["O", 0.6955, 0.761, 0.6664], ["O", 0.0899, 0.0063, 0.4453], ["O", 0.3261, 0.8691, 0.532], ["O", 0.2953, 0.6055, 0.5199], ["Al", 0.8859, 0.2504, 0.4966], ["Al", 0.9718, 0.4579, 0.7235], ["Al", 0.6097, 0.9581, 0.8215], ["Al", 0.9854, 0.7081, 0.4809], ["O", 0.2939, 0.116, 0.5216], ["O", 0.6564, 0.3647, 0.8198], ["O", 0.5027, 0.9476, 0.8734], ["O", 0.9186, 0.9582, 0.8311], ["O", 0.4754, 0.7378, 0.3541], ["O", 0.0664, 0.5303, 0.3677], ["Mg", 0.4778, 0.6679, 0.5505], ["O", 0.6466, 0.6369, 0.5544], ["Al", 0.137, 0.5549, 0.6385], ["Al", 0.8722, 0.7391, 0.3542], ["O", 0.8314, 0.7107, 0.7572], ["Mg", 0.996, 0.09, 0.4905], ["O", 0.4957, 0.2823, 0.7149], ["Al", 0.3853, 0.5609, 0.3567], ["Al", 0.6326, 0.2446, 0.5281], ["Mg", 0.0395, 0.1984, 0.601], ["Al", 0.6594, 0.5276, 0.5113], ["O", 0.569, 0.1768, 0.4659], ["Al", 0.6409, 0.1134, 0.6247], ["Mg", 0.8138, 0.535, 0.7829], ["Al", 0.6532, 0.0871, 0.3122], ["Mg", 0.8639, 0.0288, 0.2932], ["Al", 0.1849, 0.4372, 0.5427], ["O", 0.9291, 0.921, 0.3407], ["H", 0.0188, 0.0658, 0.2133], ["H", 0.2787, 0.9206, 0.2472], ["H", 0.3117, 0.6967, 0.2487], ["H", 0.059, 0.546, 0.2441], ["H", 0.13, 0.7817, 0.9127], ["H", 0.2551, 0.4423, 0.9144], ["H", 0.0571, 0.2703, 0.9067], ["H", 0.4905, 0.4773, 0.8904]]}, "structure_after_r2scan": {"lattice_angstrom": [[11.424, 0.0, 0.0], [-5.712, 9.894, 0.0], [0.0, 0.0, 25.151]], "sites_fractional": [["W", 0.2078, 0.683, 0.0724], ["Se", 0.8757, 0.3489, 0.0068], ["Se", 0.8715, 0.3463, 0.1385], ["W", 0.3733, 0.0152, 0.0721], ["Se", 0.0396, 0.6817, 0.0064], ["Se", 0.0405, 0.6825, 0.1389], ["W", 0.2091, 0.1822, 0.0722], ["Se", 0.8738, 0.8486, 0.0052], ["Se", 0.8729, 0.8485, 0.1385], ["W", 0.3746, 0.5154, 0.0721], ["Se", 0.042, 0.1821, 0.0069], ["Se", 0.0409, 0.1829, 0.1373], ["W", 0.5402, 0.8491, 0.0711], ["Se", 0.2075, 0.5166, 0.0062], ["Se", 0.2096, 0.517, 0.1388], ["W", 0.5417, 0.349, 0.0722], ["Se", 0.207, 0.0151, 0.0054], ["Se", 0.2069, 0.0151, 0.1386], ["W", 0.7073, 0.6824, 0.072], ["Se", 0.3756, 0.3486, 0.0057], ["Se", 0.3751, 0.3491, 0.1388], ["W", 0.8727, 0.0143, 0.0718], ["Se", 0.5404, 0.6816, 0.0052], ["Se", 0.5406, 0.6833, 0.1381], ["W", 0.7061, 0.18, 0.0718], ["Se", 0.3727, 0.849, 0.0052], ["Se", 0.375, 0.8496, 0.1385], ["W", 0.8729, 0.515, 0.0724], ["Se", 0.5398, 0.1814, 0.0055], ["Se", 0.5406, 0.1813, 0.1387], ["W", 0.0399, 0.8491, 0.0722], ["Se", 0.7078, 0.5162, 0.0058], ["Se", 0.7071, 0.5161, 0.1389], ["W", 0.0421, 0.3501, 0.0728], ["Se", 0.7074, 0.0153, 0.0044], ["Se", 0.7058, 0.0133, 0.1379], ["O", 0.893, 0.2347, 0.6114], ["Al", 0.5028, 0.2416, 0.4174], ["Al", 0.3181, 0.8906, 0.6046], ["O", 0.286, 0.7196, 0.271], ["Mg", 0.859, 0.2847, 0.2597], ["Al", 0.0755, 0.6958, 0.3573], ["O", 0.7364, 0.559, 0.3308], ["O", 0.1832, 0.0899, 0.7386], ["O", 0.3733, 0.0587, 0.4204], ["O", 0.2927, 0.9502, 0.7221], ["O", 0.195, 0.103, 0.3448], ["O", 0.762, 0.3753, 0.727], ["Al", 0.4273, 0.3695, 0.7483], ["Mg", 0.0832, 0.9444, 0.2853], ["Al", 0.927, 0.1049, 0.8353], ["Mg", 0.5882, 0.8441, 0.6602], ["O", 0.3027, 0.5099, 0.4216], ["O", 0.7381, 0.3663, 0.914], ["Al", 0.0979, 0.692, 0.8139], ["Al", 0.1255, 0.2022, 0.7327], ["O", 0.5923, 0.7863, 0.8145], ["O", 0.1834, 0.4091, 0.6146], ["Al", 0.3779, 0.4315, 0.4561], ["O", 0.5461, 0.5447, 0.7587], ["O", 0.9085, 0.2701, 0.732], ["Mg", 0.3292, 0.2969, 0.3409], ["O", 0.2506, 0.4336, 0.3171], ["Al", 0.2448, 0.3531, 0.8313], ["Al", 0.3754, 0.8107, 0.3277], ["O", 0.7074, 0.0512, 0.6735], ["Mg", 0.3011, 0.1024, 0.6748], ["O", 0.4603, 0.9801, 0.6481], ["O", 0.5544, 0.3613, 0.544], ["Mg", 0.4618, 0.2086, 0.8246], ["O", 0.2502, 0.7931, 0.3731], ["O", 0.9864, 0.1358, 0.4136], ["O", 0.2711, 0.7603, 0.7972], ["Al", 0.6287, 0.6216, 0.6235], ["O", 0.3183, 0.0221, 0.8306], ["O", 0.6006, 0.0818, 0.5549], ["Al", 0.6336, 0.5566, 0.3923], ["Al", 0.6898, 0.6485, 0.7188], ["O", 0.478, 0.482, 0.359], ["O", 0.8408, 0.6335, 0.8562], ["O", 0.3361, 0.5276, 0.8135], ["Mg", 0.446, 0.9818, 0.4758], ["Al", 0.2063, 0.9726, 0.7741], ["Al", 0.4248, 0.9186, 0.7195], ["O", 0.814, 0.0666, 0.5081], ["Al", 0.1997, 0.6866, 0.5381], ["O", 0.0203, 0.1491, 0.6771], ["Al", 0.3709, 0.2771, 0.5534], ["O", 0.0472, 0.0551, 0.5602], ["Al", 0.885, 0.1907, 0.3853], ["O", 0.36, 0.3011, 0.8109], ["Al", 0.703, 0.476, 0.8778], ["Al", 0.3345, 0.8813, 0.8509], ["O", 0.3229, 0.2626, 0.6199], ["O", 0.6707, 0.5237, 0.6665], ["O", 0.5712, 0.5416, 0.8753], ["O", 0.4829, 0.2483, 0.3425], ["O", 0.0005, 0.0308, 0.2453], ["O", 0.9439, 0.2038, 0.8941], ["O", 0.9649, 0.7097, 0.4064], ["Al", 0.0478, 0.0396, 0.3838], ["O", 0.069, 0.5054, 0.5655], ["O", 0.6532, 0.2669, 0.6224], ["Al", 0.8978, 0.7899, 0.8179], ["O", 0.264, 0.9848, 0.267], ["O", 0.0512, 0.2866, 0.5173], ["Al", 0.8805, 0.1703, 0.6762], ["O", 0.5505, 0.019, 0.7673], ["O", 0.7185, 0.274, 0.3095], ["Mg", 0.3033, 0.6324, 0.754], ["O", 0.2123, 0.3462, 0.8996], ["O", 0.8109, 0.3331, 0.5324], ["O", 0.7366, 0.0425, 0.3615], ["O", 0.0852, 0.229, 0.8], ["O", 0.4533, 0.5581, 0.6254], ["O", 0.5558, 0.5318, 0.4598], ["O", 0.0046, 0.7522, 0.309], ["Mg", 0.3486, 0.0468, 0.3372], ["O", 0.7487, 0.0882, 0.2564], ["O", 0.0333, 0.4499, 0.2537], ["O", 0.9527, 0.4831, 0.6522], ["Al", 0.3188, 0.4045, 0.6455], ["O", 0.963, 0.26, 0.3232], ["O", 0.1715, 0.7497, 0.8822], ["O", 0.2272, 0.9736, 0.6151], ["Mg", 0.2098, 0.6164, 0.4254], ["O", 0.5882, 0.8502, 0.5811], ["O", 0.9837, 0.5398, 0.7838], ["O", 0.7642, 0.1003, 0.8258], ["Al", 0.0963, 0.4308, 0.3169], ["Al", 0.6428, 0.3587, 0.6791], ["O", 0.3586, 0.2733, 0.4329], ["O", 0.8131, 0.5613, 0.4921], ["Al", 0.5159, 0.614, 0.819], ["O", 0.1477, 0.5272, 0.7081], ["Mg", 0.634, 0.8529, 0.4006], ["O", 0.1046, 0.6455, 0.4771], ["Mg", 0.7231, 0.1907, 0.7599], ["Al", 0.9064, 0.3895, 0.593], ["O", 0.284, 0.3578, 0.7139], ["O", 0.437, 0.7749, 0.7095], ["Al", 0.6596, 0.379, 0.3336], ["O", 0.6568, 0.4029, 0.4053], ["Al", 0.1365, 0.9709, 0.5585], ["Mg", 0.7865, 0.3964, 0.4545], ["O", 0.4832, 0.9848, 0.3208], ["O", 0.3213, 0.3884, 0.5232], ["O", 0.867, 0.2884, 0.4343], ["Al", 0.262, 0.0969, 0.4542], ["Al", 0.646, 0.9596, 0.5269], ["Mg", 0.7898, 0.2374, 0.891], ["O", 0.7253, 0.7344, 0.392], ["O", 0.5597, 0.8955, 0.4664], ["O", 0.048, 0.8142, 0.5285], ["O", 0.23, 0.7142, 0.6134], ["O", 0.0652, 0.8256, 0.8004], ["O", 0.6905, 0.7543, 0.6702], ["O", 0.0912, 0.0032, 0.4463], ["O", 0.3248, 0.8685, 0.5345], ["O", 0.3007, 0.6078, 0.5232], ["Al", 0.8851, 0.2407, 0.4993], ["Al", 0.9649, 0.4461, 0.7225], ["Al", 0.5991, 0.9421, 0.8207], ["Al", 0.9822, 0.6986, 0.4775], ["O", 0.2947, 0.1144, 0.523], ["O", 0.6389, 0.3691, 0.8208], ["O", 0.4952, 0.9365, 0.8731], ["O", 0.9092, 0.9452, 0.8322], ["O", 0.4622, 0.7334, 0.3554], ["O", 0.0791, 0.5397, 0.3617], ["Mg", 0.4779, 0.6673, 0.5547], ["O", 0.6513, 0.6453, 0.5565], ["Al", 0.1361, 0.5489, 0.6389], ["Al", 0.8664, 0.7389, 0.3527], ["O", 0.8203, 0.6935, 0.7602], ["Mg", 0.9911, 0.0775, 0.4906], ["O", 0.4818, 0.2742, 0.7114], ["Al", 0.3794, 0.5565, 0.357], ["Al", 0.6271, 0.2491, 0.5417], ["Mg", 0.0473, 0.1958, 0.5986], ["Al", 0.6555, 0.5317, 0.5135], ["O", 0.5873, 0.2128, 0.4723], ["Al", 0.6232, 0.0955, 0.6253], ["Mg", 0.7995, 0.5144, 0.7827], ["Al", 0.6537, 0.0899, 0.3108], ["Mg", 0.8696, 0.0368, 0.2929], ["Al", 0.1872, 0.4384, 0.5423], ["O", 0.9273, 0.9216, 0.3393], ["H", 0.0451, 0.0965, 0.2179], ["H", 0.2803, 0.92, 0.2491], ["H", 0.3333, 0.7048, 0.2426], ["H", 0.0715, 0.5414, 0.2412], ["H", 0.1215, 0.76, 0.9109], ["H", 0.2437, 0.4331, 0.9158], ["H", 0.0381, 0.2598, 0.9059], ["H", 0.5194, 0.5323, 0.907]]}, "definitions": "The barrier for holes is the channel's valence edge less the insulator's, and that for electrons is the insulator's conduction edge less the channel's. By our own rule, the glass's valence edge passes over one filled level for every 20 anions, which in oxides usually puts it 0.2 to 0.7 eV under the highest, and with nitrogen can put it further. Its conduction edge passes over up to as many empty levels that are spread over fewer than ten atoms.", "run_times": ["r²SCAN and HSE06 on the channel in our DFT code, 2 runs (3 to 12 atoms): 24 to 45 s each on 16 vCPUs (AMD EPYC, Intel Xeon).", "melt, quench and vibrations of the glass with PET-MAD, 6 runs (127 atoms): 1,155 to 2,069 s each on 4 vCPUs (AMD EPYC, Intel Xeon).", "r²SCAN relaxation of the glass in our DFT code, 6 runs (127 atoms): 81 to 301 s each on 16 vCPUs (AMD EPYC, Intel Xeon).", "levels of the glass in our DFT code, once with HSE06 and twice with dielectric-dependent PBE0, 6 runs (127 atoms): 262 to 543 s each on 16 vCPUs (Intel Xeon).", "melt and quench of the film with PET-MAD, 16 runs (160 atoms): 1,743 to 3,403 s each on 4 vCPUs (AMD EPYC, Intel Xeon).", "relaxation of the sheet on the film with PET-MAD and D3, 16 runs (196 atoms): 512 to 1,258 s each on 4 vCPUs (AMD EPYC).", "r²SCAN+rVV10 relaxation of the stack in our DFT code, 16 runs (196 atoms): 67 to 188 s each on 16 vCPUs (AMD EPYC, Intel Xeon)."]}